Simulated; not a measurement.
{"formula": "PdSe", "space_group": "P6_3/mmc", "property": "relaxed structure and formation energy", "method": {"name": "r²SCAN", "program": "dft", "known_error": "On compounds other than oxides and halides in our tests, it missed measured formation enthalpies by 0.06 eV per atom and volumes by 1.6% on average. Its competing phases and elements may have used any of our builds. Put on one zero, their energies agreed within 0.13 meV per atom in nine of ten, but about one magnetic run in fifty ended in another state."}, "notes": ["A learned potential took the relaxation's first steps, and DFT finished it. No distortion of lower symmetry was looked for, except any that an order of spins or orbitals brings, so the crystal may be unstable against one.", "The hull is built from a list of measured and predicted phases of these elements, in the same method. Most of those were relaxed by a learned potential and then loosely by DFT, which in a few left the potential's cell as it was.", "In our tests the cohesive energies of 22 transition metals missed by 0.4 eV per atom on average, and a compound carries its elements' errors in proportion.", "The states at the Fermi level are averaged over about 0.1 eV.", "The formation energy is relative to fcc Pd (ferromagnetic in r²SCAN, unlike the real metal; the moments lower that metal by about 10 meV per Pd atom) and trigonal Se."], "values": {"formation_energy_eV_per_atom": -0.299, "energy_above_hull_meV_per_atom": 90, "cohesive_energy_eV_per_atom": 3.61, "band_gap_eV": 0.0, "states_at_fermi_level_per_eV_per_atom": 0.46, "unenhanced_sommerfeld_coefficient_mJ_per_K2_per_mol_of_atoms": 1.1, "density_g_per_cm3": 8.37, "volume_Å3_per_atom": 18.39, "magnetic_order": "none", "dimensions_of_bonding": 3, "is_polar": false, "nearest_neighbours_Å": {"Pd–Se": 2.64}, "neighbours": {"Pd": "6 Se at 2.64 Å and 2 Pd at 2.89 Å [PdSe₆ octahedron]", "Se": "6 Pd at 2.64 Å"}, "lowest_mixture_of_other_formulas": [{"formula": "Pd17Se15", "space_group": "Pm-3m", "share_of_atoms": 0.842, "formation_energy_eV_per_atom": -0.375, "structure_is_from": "the Materials Project"}, {"formula": "PdSe2", "space_group": "Pbca", "share_of_atoms": 0.158, "formation_energy_eV_per_atom": -0.325, "structure_is_from": "the Materials Project"}], "energy_above_that_mixture_meV_per_atom": 68}, "measured": ["Measured on PdSe (P42/m): band gap 0.2 eV (thermal gap).", "Measured on PdSe (P42/m): density 7.8 g/cm³.", "Measured on PdSe (P42/mbc): volume 19.50 Å³/atom (153 K, diffraction)."], "structure": {"cell": {"a": 3.833, "c": 5.781}, "sites": [["Pd", "2a", 0, 0, 0], ["Se", "2c", "1/3", "2/3", 0.25]], "relaxed_in": "r²SCAN", "before_relaxation": {"source": "a calculated one from the Alexandria database", "space_group": "P6_3/mmc", "cell": {"a": 3.875, "c": 5.779}, "sites": [["Pd", "2a", 0, 0, 0], ["Se", "2c", "1/3", "2/3", 0.25]]}}, "notes_on_the_results": {"notes": ["Through its 6 Se, Pd shares faces with 2 Pd, edges with 6 Pd, and corners with 12 Pd (Pd–Se–Pd 131°).", "The crystal lies 90 meV per atom above another structure of this formula, a measured one (COD 8101145) in space group P4_2/mbc. That structure has a formation energy of −0.389 eV per atom and 20.1 Å³ per atom, and is listed with 48 atoms in its primitive cell. On its own mesh of k-points, that structure's gap is 0.4 eV in r²SCAN (a full calculation, which looks between those k-points, may find it up to 1 eV narrower, or closed).", "No lower state came from starting with parallel spins."]}, "run_times": {"relaxation_and_ground_state": ["The learned potential PET-MAD, first guess at the structure, which DFT may not use (4 atoms): 16 s on 4 vCPUs (AMD EPYC).", "r²SCAN single point, 4 runs (4 atoms): from 6 s (486 k-points, light settings) to 8 s (486 k-points, spin-polarised, light settings) on 4 vCPUs (AMD EPYC), summing to 28 s.", "r²SCAN relaxation (4 atoms, 700 k-points, 5 steps): 10 s on 4 vCPUs (AMD EPYC).", "r²SCAN relaxation (4 atoms, 3,468 k-points, 5 steps): 11 s on 16 vCPUs (AMD EPYC).", "r²SCAN single point with band energies (4 atoms, 700 k-points, bands at 251 k-points): 8 s on 4 vCPUs (AMD EPYC).", "Together these used 7.1 vCPU-minutes."]}}